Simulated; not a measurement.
{"formula": "CaO", "space_group": "Pm-3m", "property": "band gap", "method": {"name": "HSE06, without phonons or spin–orbit coupling, but for the values that name the coupling", "program": "dft", "known_error": "In our tests on four oxides of alkali or alkaline-earth metals to which it gave over 4 eV, HSE06 was 1.0 to 1.7 eV narrower than the measured band gap."}, "notes": ["In hindsight, the tests on four oxides probably overstate HSE06's error by about a fifth, since for Li₂O and CaO they set its indirect gap against a measured one that is probably direct. With its direct gaps for those two, HSE06 is about 0.8 to 1.35 eV too narrow."], "values": {"band_gap_eV": 4.48, "gap_type": "indirect", "valence_top_at": "M", "conduction_bottom_at": "Γ", "least_direct_gap_eV": 4.82, "least_direct_gap_at": "Γ", "band_gap_with_spin_orbit_eV": 4.48}, "measured": ["Measured on CaO (Fm-3m): band gap 7.0 eV.", "Measured on CaO (Fm-3m): band gap 6.9 eV (direct, from optical data).", "Measured on CaO (rocksalt, Fm-3m): band gap 6.9 eV.", "Measured on CaO (NaCl type, Fm-3m): smallest direct gap 6.88 eV (single crystal, 2 K, direct gap at X point).", "Measured on CaO (Fm-3m): smallest direct gap 7.08 eV (assigned to Γ though others put the least direct gap at X, at an unstated temperature)."], "structure": {"cell": {"a": 2.903}, "sites": [["Ca", "1a", 0, 0, 0], ["O", "1b", 0.5, 0.5, 0.5]], "relaxed_in": "r²SCAN", "starting_structure": "a calculated one from the Materials Cloud three-dimensional crystals database, as copied in the data set Massive Atomic Diversity"}, "ground_state": {"method": "r²SCAN", "program": "dft", "energy_above_hull_meV_per_atom": 477, "band_gap_eV": 3.28, "magnetic_order": "none"}, "notes_on_the_results": {"notes": ["Spin–orbit coupling doesn't change the gap in r²SCAN on this structure, and so is taken not to change HSE06's.", "The remaining notes are on the crystal's structure and ground state.", "The crystal lies 477 meV per atom above another structure of this formula, a measured one (COD 9006712) in space group Fm-3m."]}, "run_times": {"this_property": ["HSE06 single point with band energies (2 atoms, 7×7×7 k-mesh, bands at 1 k-point): 5 s on 16 vCPUs (AMD EPYC).", "r²SCAN+SOC single point with band energies (2 atoms, 500 k-points, with a search for the band edges over many further k-points): 5 s on 4 vCPUs (AMD EPYC).", "Together these used 1.7 vCPU-minutes.", "Of these, the runs added for a study of the band edges with spin–orbit coupling (methods run: r²SCAN+SOC) used 20 vCPU-seconds.", "A calculation may also rest on runs that weren't added for it."]}}